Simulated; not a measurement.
{"formula": "KSc2F7", "space_group": "Cmmm", "property": "point defect", "of": {"defect": "F vacancy", "site": ["F", "8q", 0.1893, 0.1444, 0.5]}, "method": {"name": "HSE06 supercell at one k-point, with the atoms held where r²SCAN left them after a search in PBEsol, and corrected for its size", "program": "VASP 6.6.1, with our DFT code for the band gap and the permittivities, and pydefect 0.10.1 for the correction", "known_error": "Seven anion vacancies' levels were 0.5 eV from measured ones on average."}, "notes": ["Charges from +1 to −1 were calculated, in a supercell of 60 atoms whose images lie 10.2 Å apart. There, at one mean-value k-point, away from Γ, VASP relaxed nine defect structures with PBEsol, and then, with r²SCAN, the best at each charge that the defect held. A relaxation stops, often at its first step in the second functional, once it is predicted to gain under 4 meV more in the first or 8 meV in the second, and that gain is counted. One that runs out of steps may have up to 50 meV left. The size correction (after Kumagai and Oba) uses a static permittivity of 7.5 to 11.6 by axis. Of three sites it is on the one that is lowest at a charge of +1, by 0.45 and 1.31 eV in PBEsol. Its other charges were started only there, and on another site its levels may differ.", "Only the nearest neighbours are listed, so longer bonds may be left out.", "The remaining notes are on the crystal's structure and ground state.", "The gap of a halide in r²SCAN is typically 25 to 35% too narrow, by our tests."], "caution": "Some of these results are doubtful; see the notes after them.", "structure": {"cell": {"a": 6.525, "b": 10.59, "c": 4.043}, "sites": [["K", "2a", 0, 0, 0], ["Sc", "4j", 0, 0.3068, 0.5], ["F", "2c", 0.5, 0, 0.5], ["F", "4i", 0, 0.2968, 0], ["F", "8q", 0.1893, 0.1444, 0.5]], "relaxed_in": "r²SCAN", "starting_structure": "a calculated one from the Materials Project"}, "values": {"host_band_gap_eV": 8.34, "stable_charges": [1, 0, -1], "further_charges_may_be_stable": true, "transition_levels": [{"charges": "+1/0", "above_valence_band_eV": 7.5, "below_conduction_band_eV": 0.84}, {"charges": "0/-1", "above_valence_band_eV": 8.33, "below_conduction_band_eV": 0.01}]}, "ground_state": {"method": "r²SCAN", "program": "our DFT code", "energy_above_hull_meV_per_atom": 0, "magnetic_order": "none"}, "notes_on_the_results": {"notes": ["VASP then ran HSE06 on three of the defect's structures and on the perfect cell, with the atoms held. Those are the states that were stable in r²SCAN or might become so, and the hybrid hasn't tested any other charge. The valence-band top is the perfect cell's highest level, moved by r²SCAN's step from its k-point to the true top, and the gap of 8.3 eV is HSE06's by our DFT code.", "As the Fermi level rises through the gap, the defect's charge seems to go from +1 to 0, then −1. (+1/0) lies 7.50 eV above the valence-band top and 0.84 eV below the conduction-band bottom. (0/−1) lies 8.33 eV above the valence-band top and 0.01 eV below the conduction-band bottom.", "Counting from the valence-band top, the study from r²SCAN's energies, in the same gap, has (+1/0) at 7.23 eV; (0/−1) at 8.14 eV.", "At a charge of +1, one F atom nearby moves 1.1 Å, to lie between two empty sites, and then has 2 Sc at 2.01 Å. At a charge of 0, with one unpaired electron and 86% of the atoms' spin on two Sc, its 2 nearest Sc (at first 2.10 Å away) move by under 0.05 Å on average, and its 3 nearest F (at first 2.37 to 2.54 Å away) move about 0.05 Å inwards. At a charge of −1, its 2 nearest Sc (at first 2.10 Å away) move about 0.1 Å inwards, and its 3 nearest F (at first 2.37 to 2.54 Å away) move by under 0.05 Å on average.", "The study in r²SCAN has these doubts, which the hybrid hasn't tested. A separate search, for the crystal's doping limits, found this defect lower, with a formation energy at the valence-band top of 8.52 eV at a charge of −1, though perhaps on another site. So a stable charge or a level may be missing or wrong here.", "The level (0/−1) lies so near the conduction-band bottom that the charge −1 may not be stable. In the study in r²SCAN, the last electron at a charge of −1 is bound hardly more deeply, if at all, than one that traps itself in the perfect crystal, which gains 0.97 eV with its self-interaction avoided. So it may belong or pass to the host, and that charge may not be stable. HSE06 often makes so wide a gap too narrow, by a few tenths of an eV or, in the widest, by over 2 eV, so levels may lie further from one edge or both than is given, and one just inside the true gap may be missed."]}, "run_times": {"this_property": ["Our DFT code, r²SCAN single point (10 atoms, 72 k-points): 8 s on 4 vCPUs (Intel Xeon).", "Our DFT code, HSE06 single point with band energies (10 atoms, 45 k-points, bands at 3 k-points): 15 s on 16 vCPUs (Intel Xeon).", "Our DFT code, r²SCAN single point with band energies (10 atoms, 175 k-points, bands at 4 k-points): 14 s on 4 vCPUs (Intel Xeon).", "Our DFT code, r²SCAN DFPT Γ-point phonons, permittivity and Born charges with their ground state (10 atoms, 72 k-points, further k-points of its own for the field's response): 17 s on 16 vCPUs (AMD EPYC).", "pydefect, finite-size charge corrections, 10 runs: 1 to 2 s each on 4 vCPUs, summing to 19 s.", "Its runs, timed or not, include those on the perfect crystal, and the semilocal search for the defect's structures."]}}